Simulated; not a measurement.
{"formula": "SrPt4ZnSb", "space_group": "R-3", "property": "electric field gradients and quadrupole couplings", "method": {"name": "r²SCAN", "program": "dft", "known_error": "These runs use's own PAW data, which differ from the ground state's."}, "notes": ["The gradients are for atoms at rest. Vzz is the tensor's principal value of largest size. A coupling is the size of eQVzz/h, for the isotope's tabulated quadrupole moment Q (Stone, IAEA, INDC(NDS)-0833, 2021). A site's number counts its element's sites in the structure's order.", "Spin–orbit coupling is left out, which can move the gradients at and beside Pt and Sb. In our tests it moved some heavy elements' by next to nothing, and Bi's in Bi₂Se₃ by over half."], "caution": "Some of these results are doubtful; see the notes after them.", "structure": {"cell": {"a": 5.453, "c": 30.312}, "sites": [["Sr", "3a", 0, 0, 0], ["Sr", "3b", 0, 0, 0.5], ["Pt", "6c", 0, 0, 0.1881], ["Pt", "18f", 0.0006, 0.4556, 0.0689], ["Zn", "6c", 0, 0, 0.3334], ["Sb", "6c", 0, 0, 0.1048]], "relaxed_in": "r²SCAN", "starting_structure": "a calculated one, made by putting other elements into a structure from the Materials Project or the Crystallography Open Database and relaxing it with the learned potential PET-OMat"}, "values": {"sites": {"Sr1": {"Vzz_1e21_V_per_m2": -2.06, "asymmetry": 0.0, "isotope": "87Sr", "quadrupole_coupling_size_MHz": 15.2, "highest_NQR_line_MHz": 2.53}, "Sr2": {"Vzz_1e21_V_per_m2": 1.0, "asymmetry": 0.0, "isotope": "87Sr", "quadrupole_coupling_size_MHz": 7.4, "highest_NQR_line_MHz": 1.23}, "Pt1": {"Vzz_1e21_V_per_m2": -20.9, "asymmetry": 0.0, "Vzz_axis": "along c (towards a neighbouring Sb)"}, "Pt2": {"Vzz_1e21_V_per_m2": -21.0, "asymmetry": 0.42, "Vzz_axis": "at 48° to its shortest bond (to Zn)"}, "Zn": {"Vzz_1e21_V_per_m2": -8.41, "asymmetry": 0.0, "isotope": "67Zn", "quadrupole_coupling_size_MHz": 24.8, "highest_NQR_line_MHz": 7.44}, "Sb": {"Vzz_1e21_V_per_m2": -31.9, "asymmetry": 0.0, "isotope": "121Sb", "quadrupole_coupling_size_MHz": 419, "highest_NQR_line_MHz": 126}}}, "ground_state": {"method": "r²SCAN", "program": "dft", "energy_above_hull_meV_per_atom": 19, "magnetic_order": "none"}, "notes_on_the_results": {"notes": ["By Löwdin's projections in the DFT code, Pt1's d orbitals hold 9.16 electrons, and dxy + dx²−y² − (dxz + dyz)/2 − dz² is +0.22, with z along the axis of Vzz; Pt2's d orbitals hold 9.09 electrons, and dxy + dx²−y² − (dxz + dyz)/2 − dz² is +0.12, with z along the axis of Vzz. These counts move charge from anions to cations, so they compare only between sites with like neighbours, and to about 0.03 electron. A positive imbalance makes Vzz more positive, but uneven p orbitals, which aren't counted, often outweigh it.", "The gradient at Pt1 and Pt2 is what is left of large parts that cancel.", "At Sr1, Sr2, Zn and Sb, a coarser mesh of k-points may change the gradient by up to a quarter, or by 0.04 × 10²¹ V/m² where it is small.", "We haven't compared a gradient at Pt1 and Pt2 with measurement, so the known error doesn't cover it."]}, "run_times": {"this_property": ["r²SCAN single point with electric field gradients (14 atoms, 864 k-points): 37 s on 16 vCPUs (Intel Xeon).", "r²SCAN single point with electric field gradients on a coarser k-mesh as a check (14 atoms, 392 k-points): 41 s on 4 vCPUs (Intel Xeon).", "r²SCAN single point (14 atoms, 392 k-points): 19 s on 16 vCPUs (AMD EPYC).", "Together these used 18 vCPU-minutes."]}}